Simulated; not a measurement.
{"series": "Core levels after adsorption of fluorinating gases on bare β-Si₃N₄(0001)", "what_changes": "the gas", "about": "These values are gathered from the members' own records, and the series may have further members that aren't given here. A pair of members is compared in the methods that have both. The methods disagree on it if two put it in opposite orders, each by more than any stated margin, and it's otherwise too close to tell if one is within that margin. Signs are counted likewise. A percentage is null where the mean size is within the margin. Agreement between methods doesn't show that they're right.", "quantities": [{"quantity": "shift from the substrate's own line, of a surface atom that the species has changed, in eV", "methods_and_checks": ["Plane-wave PAW DFT in VASP 6.6.1, as the difference of total energies with and without a core hole, corrected on a surface for the hole's periodic images. Each functional takes the same structure, which r²SCAN+rVV10 in our DFT code relaxed, mostly from a learned potential's proposal. Each element's binding energies are tied to one measured line, so the functionals' agreement on their size shows little, and it's their changes between members that test them. The runs have a frozen core, and on our test molecules r²SCAN's 2p shifts of Al, Si, P and S were on average 6 to 7% larger than all-electron PySCF's, by up to 0.6 eV, and some metals' were off by as large a share or more. A small shift whose initial- and final-state parts nearly cancel can be off by a larger one. A member with unlike atoms of an element gives the sort that its note names. Unless the quantity names an element, that atom can be of another element from one member to the next, as the one that binds comes first. Outside metals each face has its own zero, its vacuum level, so a change of binding energy between faces includes that of their potentials, and spectra wouldn't show it as it stands. Members can differ in their site and coverage, and their own records have the known errors."], "members": [{"member": "NF3", "note": "2p3/2 of surface Si bonded to 3 N, and to N of the species; its sort is unchecked against measurements", "r²SCAN": 0.6, "HSE06": 0.71, "PBEsol": 0.57}, {"member": "SF6", "note": "2p3/2 of surface Si bonded to 3 N, and to F of the species; its sort is unchecked against measurements", "r²SCAN": 0.78, "HSE06": 0.86, "PBEsol": 0.72}], "agreement": {"margin": 0.1, "all methods": {"on_each_member's_sign": {"agree": 2, "disagree": 0}, "on_each_pair's_order": {"agree": 1, "disagree": 0}}, "HSE06 against r²SCAN": {"on_each_member's_sign": {"agree": 2, "disagree": 0}, "on_each_pair's_order": {"agree": 1, "disagree": 0}, "mean_difference": 0.095, "mean_absolute_difference_as_percent_of_the_mean_size": 13.8, "mean_absolute_difference_in_changes_between_members_as_percent_of_their_mean_size": 16.7}, "PBEsol against r²SCAN": {"on_each_member's_sign": {"agree": 2, "disagree": 0}, "on_each_pair's_order": {"agree": 1, "disagree": 0}, "mean_difference": -0.045, "mean_absolute_difference_as_percent_of_the_mean_size": 6.5, "mean_absolute_difference_in_changes_between_members_as_percent_of_their_mean_size": 16.7}}}]}